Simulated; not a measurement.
{"material": "Ir(111) on TaSi₂(10−11) (C40 structure)", "family": "metal films on ceramics with which they would react", "design": {"metal": "Ir(111)", "substrate": "TaSi2(10-11)"}, "interface": "Ir(111) on TaSi₂(10−11) (C40 structure)", "metal_structure": "fcc", "model": "A clean film on a clean face, at 0 K. It is strained to a common cell with at least six of its atoms to a layer, and never to a smaller one or a multiple of that, even where the two lattices match, so it usually meets the face at many different sites. The work of adhesion is the work to part them, or twice the metal's surface energy if that is less. The contact angle follows from it by the Young–Dupré equation.", "method": "r²SCAN+rVV10 with PAW at 450 eV, in the DFT code. The learned potential PET-MAD searched for the face's reconstruction and the film's placing, and DFT relaxed the lowest that it found, with the ceramic's lower half held and the film's outer layers rigid. There is no dipole correction. Each material's crystal and surface energy, and an insulator's band edges, were calculated once beforehand, and aren't among this design's timed runs.", "check_against_measurements": {"summary": "This method failed its check. On 45 pairs that would react, changes in the work of adhesion were 1.3 J/m² from those of liquid drops, mostly read at second hand, where 0.45 was allowed and predicting none gives 0.94. Under half of the large changes had the right sign. The drops' works were divided by 0.78, for temperature. A real drop lies on the products of its reaction, while this film lies on the unreacted crystal. The angle was not scored, and the height and any barrier are unchecked.", "properties": {}}, "work_of_adhesion_J_per_m2": 4.52, "work_to_part_J_per_m2": 4.52, "work_to_part_before_sides_relax_J_per_m2": 5.23, "work_to_part_by_PET_MAD_J_per_m2": 4.03, "given_back_as_sides_relax_J_per_m2": {"film": 0.48, "ceramic": 0.22}, "contact_angle_degrees": 56, "metal_surface_energy_J_per_m2": 2.91, "ceramic_surface_energy_mean_of_both_faces_J_per_m2": 2.44, "first_layer_above_highest_ceramic_atom_angstrom": 1.7, "first_layer_to_nearest_ceramic_atom": {"Ir–Si": {"least_angstrom": 2.22, "mean_angstrom": 2.57, "film_atoms": 12, "film_atoms_near_the_least": 9, "near_means_within_angstrom": 0.35}, "Ir–Ta": {"least_angstrom": 2.59, "mean_angstrom": 2.88, "film_atoms": 12, "film_atoms_near_the_least": 8, "near_means_within_angstrom": 0.35}}, "in_the_top_angstrom_of_a_cell_of_the_bare_face": "2 Si and 1 Ta", "area_angstrom2": 73.9, "film_principal_strains": [-0.0024, -0.0309], "angle_as_laid_between_film_shortest_in_plane_bond_and_face_shortest_repeat_degrees": 14.0, "k_mesh": [3, 3, 1], "crystals": ["TaSi₂ is indexed in P6422, with a = 4.767 Å, c = 6.556 Å, as DFT relaxed it. It started from the Crystallography Open Database's entry 1532207, which PET-MAD relaxed first."], "structure_relaxed_by_PET_MAD": {"cell_angstrom": [[-6.704, -4.556, 0.0], [2.803, -9.112, 0.0], [0.0, 0.0, 29.218]], "elements": ["Si", "Si", "Si", "Si", "Si", "Si", "Si", "Si", "Ta", "Ta", "Ta", "Ta", "Ta", "Ta", "Si", "Si", "Si", "Si", "Si", "Si", "Si", "Si", "Si", "Si", "Si", "Si", "Ta", "Ta", "Ta", "Ta", "Ta", "Ta", "Si", "Si", "Si", "Si", "Si", "Si", "Si", "Si", "Si", "Si", "Si", "Si", "Ta", "Ta", "Ta", "Ta", "Ta", "Ta", "Si", "Si", "Si", "Si", "Ir", "Ir", "Ir", "Ir", "Ir", "Ir", "Ir", "Ir", "Ir", "Ir", "Ir", "Ir", "Ir", "Ir", "Ir", "Ir", "Ir", "Ir", "Ir", "Ir", "Ir", "Ir", "Ir", "Ir", "Ir", "Ir", "Ir", "Ir", "Ir", "Ir", "Ir", "Ir", "Ir", "Ir", "Ir", "Ir", "Ir", "Ir", "Ir", "Ir", "Ir", "Ir", "Ir", "Ir", "Ir", "Ir", "Ir", "Ir"], "positions_angstrom": [[0.242, -3.622, 5.619], [1.643, -8.178, 5.619], [-1.694, -4.965, 5.5], [-0.292, -9.521, 5.5], [-5.029, -3.959, 6.242], [-3.627, -8.515, 6.242], [-2.463, -2.119, 6.922], [-1.061, -6.675, 6.922], [-0.082, -1.247, 6.799], [1.32, -5.803, 6.799], [-2.145, -10.603, 7.307], [-3.546, -6.047, 7.307], [-1.096, -4.055, 8.021], [0.306, -8.611, 8.021], [-3.916, -12.428, 7.916], [-5.317, -7.872, 7.916], [-3.64, -3.614, 8.404], [-2.238, -8.169, 8.404], [-3.984, -9.892, 9.058], [-5.385, -5.336, 9.058], [-1.108, -1.497, 9.158], [0.293, -6.053, 9.158], [-0.751, -10.197, 9.733], [-2.153, -5.642, 9.733], [0.304, -3.706, 10.234], [1.706, -8.262, 10.234], [-2.53, -11.999, 10.262], [-3.931, -7.443, 10.262], [-2.176, -3.157, 10.866], [-0.779, -7.72, 10.854], [0.285, -1.148, 11.447], [1.691, -5.705, 11.433], [-2.508, -9.559, 11.464], [-3.908, -4.997, 11.473], [0.578, -9.778, 11.994], [-0.825, -5.22, 11.979], [-1.188, -11.53, 12.561], [-2.56, -6.959, 12.54], [-3.645, -12.272, 12.588], [-5.032, -7.706, 12.576], [-0.786, -2.719, 13.253], [0.601, -7.317, 13.168], [-3.59, -9.866, 13.731], [-4.99, -5.322, 13.737], [-2.568, -4.552, 13.836], [-1.177, -9.085, 13.825], [2.042, -9.306, 14.412], [0.601, -4.757, 14.336], [-2.241, -11.998, 14.879], [-3.599, -7.415, 14.817], [-2.596, -1.969, 14.838], [-1.122, -6.666, 14.922], [0.624, -2.345, 15.256], [1.838, -6.761, 15.173], [-6.478, -13.822, 16.607], [-6.61, -11.114, 16.953], [-6.79, -8.483, 17.01], [-4.136, -14.917, 17.106], [-4.19, -12.342, 17.052], [-4.358, -9.549, 16.841], [-4.528, -6.926, 17.18], [-1.83, -13.439, 17.13], [-8.68, -15.238, 17.081], [-8.822, -12.677, 16.942], [-9.043, -9.994, 16.634], [-6.367, -16.502, 17.001], [-7.158, -15.154, 19.281], [-7.292, -12.493, 19.254], [-7.461, -9.862, 19.285], [-4.818, -16.319, 19.298], [-4.959, -13.649, 19.328], [-5.07, -10.999, 19.283], [-5.233, -8.351, 19.288], [-2.578, -14.785, 19.356], [-2.689, -12.118, 19.297], [-2.848, -9.458, 19.294], [-9.668, -11.372, 19.303], [-7.024, -17.844, 19.315], [-7.873, -16.55, 21.504], [-8.015, -13.893, 21.504], [-8.157, -11.235, 21.504], [-8.299, -8.578, 21.504], [-5.638, -15.032, 21.504], [-5.78, -12.374, 21.504], [-5.923, -9.716, 21.504], [-6.065, -7.059, 21.504], [-3.404, -13.513, 21.504], [-3.546, -10.855, 21.504], [-3.688, -8.198, 21.504], [-3.83, -5.54, 21.504], [-6.478, -13.766, 23.718], [-6.62, -11.108, 23.718], [-6.762, -8.451, 23.718], [-4.101, -14.905, 23.718], [-4.243, -12.248, 23.718], [-4.386, -9.59, 23.718], [-4.528, -6.932, 23.718], [-1.867, -13.386, 23.718], [-8.712, -15.285, 23.718], [-8.855, -12.627, 23.718], [-8.997, -9.97, 23.718], [-6.336, -16.424, 23.718]]}, "structure_relaxed_by_DFT": {"cell_angstrom": [[-6.704, -4.556, 0.0], [2.803, -9.112, 0.0], [0.0, 0.0, 29.218]], "elements": ["Si", "Si", "Si", "Si", "Si", "Si", "Si", "Si", "Ta", "Ta", "Ta", "Ta", "Ta", "Ta", "Si", "Si", "Si", "Si", "Si", "Si", "Si", "Si", "Si", "Si", "Si", "Si", "Ta", "Ta", "Ta", "Ta", "Ta", "Ta", "Si", "Si", "Si", "Si", "Si", "Si", "Si", "Si", "Si", "Si", "Si", "Si", "Ta", "Ta", "Ta", "Ta", "Ta", "Ta", "Si", "Si", "Si", "Si", "Ir", "Ir", "Ir", "Ir", "Ir", "Ir", "Ir", "Ir", "Ir", "Ir", "Ir", "Ir", "Ir", "Ir", "Ir", "Ir", "Ir", "Ir", "Ir", "Ir", "Ir", "Ir", "Ir", "Ir", "Ir", "Ir", "Ir", "Ir", "Ir", "Ir", "Ir", "Ir", "Ir", "Ir", "Ir", "Ir", "Ir", "Ir", "Ir", "Ir", "Ir", "Ir", "Ir", "Ir", "Ir", "Ir", "Ir", "Ir"], "positions_angstrom": [[0.242, -3.622, 5.619], [1.643, -8.178, 5.619], [-1.694, -4.965, 5.5], [-0.292, -9.521, 5.5], [-5.029, -3.959, 6.242], [-3.627, -8.515, 6.242], [-2.463, -2.119, 6.922], [-1.061, -6.675, 6.922], [-0.082, -1.247, 6.799], [1.32, -5.803, 6.799], [-2.145, -10.603, 7.307], [-3.546, -6.047, 7.307], [-1.096, -4.055, 8.021], [0.306, -8.611, 8.021], [-3.916, -12.428, 7.916], [-5.317, -7.872, 7.916], [-3.64, -3.614, 8.404], [-2.238, -8.169, 8.404], [-3.984, -9.892, 9.058], [-5.385, -5.336, 9.058], [-1.108, -1.497, 9.158], [0.293, -6.053, 9.158], [-0.751, -10.197, 9.733], [-2.153, -5.642, 9.733], [0.304, -3.706, 10.234], [1.706, -8.262, 10.234], [-2.53, -11.999, 10.262], [-3.931, -7.443, 10.262], [-2.169, -3.154, 10.875], [-0.772, -7.714, 10.868], [0.298, -1.162, 11.473], [1.703, -5.721, 11.449], [-2.498, -9.552, 11.453], [-3.898, -4.994, 11.477], [0.589, -9.769, 11.994], [-0.814, -5.218, 11.998], [-1.176, -11.512, 12.563], [-2.57, -6.935, 12.545], [-3.602, -12.3, 12.606], [-5.008, -7.739, 12.602], [-0.776, -2.721, 13.289], [0.635, -7.303, 13.234], [-3.548, -9.905, 13.715], [-4.957, -5.353, 13.762], [-2.55, -4.528, 13.85], [-1.153, -9.067, 13.844], [2.096, -9.295, 14.438], [0.65, -4.77, 14.418], [-2.169, -12.023, 14.879], [-3.577, -7.476, 14.83], [-2.567, -1.928, 14.862], [-1.118, -6.666, 14.954], [0.641, -2.336, 15.282], [1.958, -6.744, 15.201], [-6.467, -13.798, 16.592], [-6.581, -11.095, 16.98], [-6.767, -8.456, 17.035], [-4.119, -14.895, 17.122], [-4.171, -12.325, 17.087], [-4.347, -9.526, 16.895], [-4.515, -6.915, 17.175], [-1.821, -13.428, 17.133], [-8.682, -15.229, 17.092], [-8.821, -12.655, 17.014], [-9.015, -9.971, 16.625], [-6.359, -16.474, 17.017], [-7.149, -15.143, 19.265], [-7.276, -12.486, 19.256], [-7.445, -9.85, 19.266], [-4.804, -16.304, 19.294], [-4.944, -13.641, 19.315], [-5.055, -10.988, 19.283], [-5.22, -8.338, 19.288], [-2.564, -14.776, 19.344], [-2.668, -12.107, 19.297], [-2.841, -9.449, 19.291], [-9.648, -11.361, 19.294], [-7.007, -17.832, 19.292], [-7.855, -16.539, 21.498], [-7.997, -13.882, 21.498], [-8.14, -11.224, 21.498], [-8.282, -8.567, 21.498], [-5.621, -15.021, 21.498], [-5.763, -12.363, 21.498], [-5.905, -9.706, 21.498], [-6.047, -7.048, 21.498], [-3.386, -13.502, 21.498], [-3.528, -10.844, 21.498], [-3.67, -8.187, 21.498], [-3.812, -5.529, 21.498], [-6.46, -13.755, 23.712], [-6.602, -11.098, 23.712], [-6.745, -8.44, 23.712], [-4.084, -14.894, 23.712], [-4.226, -12.237, 23.712], [-4.368, -9.579, 23.712], [-4.51, -6.921, 23.712], [-1.849, -13.376, 23.712], [-8.695, -15.274, 23.712], [-8.837, -12.616, 23.712], [-8.979, -9.959, 23.712], [-6.318, -16.413, 23.712]]}, "notes_on_the_results": {"warnings": ["By PET-MAD's energies of known phases, these two would react, by 0.56 eV an atom. This is their contact before any new phase has grown."]}, "run_times": ["search of a film's placings with PET-MAD (102 atoms): 103 s on 16 vCPUs (AMD EPYC).", "r²SCAN+rVV10 relaxation of a slab, 5 runs (48 to 102 atoms): 44 to 621 s each on 16 vCPUs (Intel Xeon)."]}